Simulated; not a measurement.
{"formula": "RhPtB", "space_group": "Pmn2_1", "property": "relaxed structure and formation energy", "method": {"name": "r²SCAN", "program": "our DFT code", "known_error": "On alloys and other crystals with few anions or none in our tests, it missed measured formation enthalpies by 0.05 eV per atom and volumes by 1.5% on average. Its competing phases and elements may have used any of our builds. Put on one zero, their energies agreed within 0.13 meV per atom in nine of ten, but about one magnetic run in fifty ended in another state."}, "notes": ["A learned potential took the relaxation's first steps, and DFT finished it. No distortion of lower symmetry was looked for, except any that an order of spins or orbitals brings, so the crystal may be unstable against one.", "The values with spin–orbit coupling rest on a further run, with no atom moved. All the others leave it out. In our tests on six compounds, our DFT code and VASP differed by 0.01 eV per atom on average in the coupling's effect on the formation energy.", "The hull is built from a list of measured and predicted phases of these elements, in the same method. Most of those were relaxed by a learned potential and then loosely by DFT, which in a few left the potential's cell as it was.", "In our tests the cohesive energies of 22 transition metals missed by 0.4 eV per atom on average, and a compound carries its elements' errors in proportion.", "The states at the Fermi level are averaged over about 0.1 eV.", "The formation energy is relative to fcc Rh, fcc Pt and α-rhombohedral B."], "values": {"formation_energy_eV_per_atom": -0.343, "energy_above_hull_meV_per_atom": 32, "cohesive_energy_eV_per_atom": 6.11, "band_gap_eV": 0.0, "states_at_fermi_level_per_eV_per_atom": 0.33, "unenhanced_sommerfeld_coefficient_mJ_per_K2_per_mol_of_atoms": 0.79, "density_g_per_cm3": 13.74, "volume_Å3_per_atom": 12.44, "magnetic_order": "none", "formation_energy_with_spin_orbit_eV_per_atom": -0.323, "band_gap_with_spin_orbit_eV": 0.0, "states_at_fermi_level_with_spin_orbit_per_eV_per_atom": 0.33, "dimensions_of_bonding": 3, "is_polar": true, "nearest_neighbours_Å": {"Rh–B": 2.1, "Pt–B": 2.15}, "neighbours": {"Rh": "3 B (2 at 2.10 and 1 at 2.11 Å) and 6 Pt (1 at 2.74, 1 at 2.78 and 4 at 2.82 Å)", "Pt": "3 B (2 at 2.15 and 1 at 2.16 Å) and 6 Rh (1 at 2.74, 1 at 2.78 and 4 at 2.82 Å)", "B": "3 Rh (2 at 2.10 and 1 at 2.11 Å) and 3 Pt (2 at 2.15 and 1 at 2.16 Å) [BRh₃Pt₃ octahedron, angles 81 to 100°]"}, "shortest_distances_of_other_pairs_Å": {"Rh–Rh": 3.2, "Pt–Pt": 3.2}, "lowest_mixture_of_other_formulas": [{"formula": "Rh3Pt5B4", "space_group": "Pm", "share_of_atoms": 0.8, "formation_energy_eV_per_atom": -0.354, "structure_is_from": "our own calculations"}, {"formula": "Rh2B", "space_group": "P2_1/m", "share_of_atoms": 0.2, "formation_energy_eV_per_atom": -0.316, "structure_is_from": "our own calculations"}], "energy_above_that_mixture_meV_per_atom": 4}, "structure": {"cell": {"a": 3.222, "b": 4.625, "c": 5.009}, "sites": [["Rh", "2a", 0, 0.1254, 0], ["Pt", "2a", 0, 0.3745, 0.4956], ["B", "2a", 0, 0.7592, 0.2517]], "relaxed_in": "r²SCAN", "before_relaxation": {"source": "a calculated one from the Alexandria database", "space_group": "Pmn2_1", "cell": {"a": 3.232, "b": 4.677, "c": 5.054}, "sites": [["Rh", "2a", 0, 0.1248, 0], ["Pt", "2a", 0, 0.3747, 0.4947], ["B", "2a", 0, 0.7581, 0.2509]]}}, "notes_on_the_results": {"notes": ["The crystal lies 32 meV per atom above another structure of this formula, one from our own calculations in space group Pnma. That structure has a formation energy of −0.374 eV per atom and 12.2 Å³ per atom, and is listed with 12 atoms in its primitive cell. On its own mesh of k-points, that structure's gap is zero in r²SCAN.", "The relaxed crystal is itself among the listed phases, one from Alexandria.", "No lower state came from starting with parallel spins."]}, "run_times": {"relaxation_and_ground_state": ["The learned potential PET-MAD, first guess at the structure, which DFT may not use (6 atoms): 17 s on 4 vCPUs (AMD EPYC).", "Our DFT code, r²SCAN single point, 5 runs (6 atoms): from 11 s (400 k-points, light settings) to 27 s (400 k-points, spin-polarised, light settings) on 4 vCPUs (Intel Xeon), summing to 96 s.", "Our DFT code, r²SCAN relaxation (6 atoms, 480 k-points, 6 steps): 26 s on 4 vCPUs (Intel Xeon).", "Our DFT code, r²SCAN single point with band energies (6 atoms, 560 k-points, bands at 460 k-points): 8 s on 16 vCPUs (AMD EPYC).", "Our DFT code, r²SCAN single point with density of states (6 atoms, 250 k-points, 2,000-point k-mesh for the density of states): 21 s on 4 vCPUs (Intel Xeon).", "Our DFT code, r²SCAN+SOC single point with density of states (6 atoms, 250 k-points, 2,000-point k-mesh for the density of states): 52 s on 16 vCPUs (Intel Xeon).", "Together these used 27 vCPU-minutes."]}}